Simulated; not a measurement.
{"title": "Diffusion of Ga through AuAl₂, by Al vacancies", "series": ["Ga in intermetallic compounds, on a host atom's site", "Guests in AuAl₂, on the Al site"], "method": "Plane-wave PAW DFT in our DFT code, in a neutral periodic cell of the ideal crystal, of fixed size, at 0 K, with no zero-point energy or spin–orbit coupling. The learned potential PET-MAD-S 1.6 proposed starting structures, and gives none of the values. r²SCAN relaxed them with quicker settings: a 2×2×2 k-mesh, a smearing of 0.2 eV, coarser grids, larger cores for a host's late metals, and plane waves that fade out around 390 eV. r²SCAN's energies are single points at those structures, on a 6×6×6 mesh (interpolated from a coarser one) with that cutoff at 450 eV and a search for lower electronic and magnetic states, and are extrapolated from a smearing of 0.1 eV to none. PBEsol, RPBE and optB86b-vdW gave single points on the coarse mesh, with spin only where r²SCAN has moments and with those structures stretched to each one's own lattice, and take r²SCAN's correction for the mesh.", "search": "The potential found 9 forms and tried 33 paths between them. r²SCAN then made 10 relaxations, screened the saddles that could matter by single points, and made 4 climbing-image elastic bands, from bent starts. No saddle's vibrations were calculated. The search allows one vacancy, within 5.5 Å of the guest, and at most one host atom on a wrong site, so it leaves out clusters of vacancies. This is diffusion through the perfect lattice, while in a real film grain boundaries are often much faster.", "definitions": "The migration barrier is the highest saddle of the lowest path found on which the guest can travel without end, over the defect's lowest form. The pair has to travel as a whole, so the vacancy must also get round the guest, or leave it and come back. A binding energy is positive where the two attract. The activation energies are the highest saddle over the lone guest on its site, with and without the cost of making the vacancy, and hold at low temperature while few guests are paired. But where a vacancy costs less than the binding energy, most guests on these sites are paired in equilibrium, so the one with equilibrium vacancies counts from the pair, and equals the migration barrier. Clusters aren't allowed for. A guest that prefers another sort of site has to pay that difference too. A removed host atom goes to a reservoir at either of two limits. Each is where the host meets that pure element (face-centred cubic Au; face-centred cubic Al) or, if that comes first, where the other element's vacancies cost nothing. Each method has its own limits, which are named as in r²SCAN. These are outer bounds, which ignore antisites, the host's other compounds and any that the guest would form. A relaxation volume is by how much the defect would swell a free crystal, and directions are on the conventional cell's three axes.", "known_errors": "Against measurements, the main method's activation energies with equilibrium vacancies, taken at a pure element's chemical potential or midway between the two and not at these records' narrower limits, were 51% off on average (2.25 eV, and at worst 101% too high, for Mo in MoSi₂) for 10 cases in TiC, ZrC, NbC, NiAl, MoSi₂, TiSi₂, CoSi₂ and TiN, and 9 were too high. That misses our mark for the values. The other functionals erred alike. The cell's size and the search's limits explain a part. The rest, which wasn't tested, is probably that real samples are off stoichiometry, and diffuse by clusters of defects or along boundaries. So diffusion in a real film may be many decades faster. The barrier wasn't checked apart from the other terms. In tests, a final mesh 1.6 times as dense moved 9 barriers by 0.01 eV on average (0.4% of their size, and 0.03 eV at most), and 21 vacancies' formation energies by 0.03 eV on average (1.4% of their size, and 0.13 eV at most). Cells of twice the size moved 14 barriers by 0.09 eV on average (3.0% of their size, and 0.39 eV at most), and 12 vacancies' formation energies by 0.07 eV on average (2.3% of their size, and 0.29 eV at most). VASP in our DFT code's place moved 7 barriers by 0.01 eV on average (0.3% of their size, and 0.02 eV at most), and 4 vacancies' formation energies by 0.01 eV on average (0.3% of their size, and 0.02 eV at most). The search can miss a lower path or form. Of 53 routes that a test searched again, twice as hard and with other potentials, 4 ended with a saddle or a resting form over 0.1 eV lower, and 2 with one that much higher, by up to 23% of the barrier. Binding energies are less sure in proportion. The denser mesh moved 7 of them by 0.03 eV on average (9% of their size, and 0.06 eV at most), and the larger cells moved 10 by 0.04 eV (10%, and 0.14 eV at most).", "host": {"name": "AuAl₂", "structure": "fluorite", "space_group": "Fm-3m (225)", "r²SCAN lattice constants, Å": [6.012, 6.012, 6.012], "r²SCAN bulk modulus, GPa": 118, "supercell": "96 sites, at least 12.02 Å from their images", "formation energy, eV per atom": {"r²SCAN": -0.48, "PBEsol": -0.45, "RPBE": -0.42, "optB86b-vdW": -0.44}, "r²SCAN mean Bader charges, e": {"Au": -3.81, "Al": 1.9}, "r²SCAN chemical potentials, in eV from the pure elements'": {"Au-rich": {"Au": 0.0, "Al": -0.73}, "Al-rich": {"Au": -1.45, "Al": 0.0}}}, "values": {"migration barrier, eV": {"r²SCAN": 1.12, "PBEsol": 0.97, "RPBE": 0.87, "optB86b-vdW": 0.91}, "vacancy's formation energy, eV": {"against pure Al": {"r²SCAN": 1.9, "PBEsol": 1.92, "RPBE": 1.49, "optB86b-vdW": 1.74}, "Au-rich": {"r²SCAN": 1.18, "PBEsol": 1.24, "RPBE": 0.86, "optB86b-vdW": 1.08}, "Al-rich": {"r²SCAN": 1.9, "PBEsol": 1.92, "RPBE": 1.49, "optB86b-vdW": 1.74}}, "activation energy with equilibrium vacancies, eV": {"Au-rich": {"r²SCAN": 2.21, "PBEsol": 2.13, "RPBE": 1.64, "optB86b-vdW": 1.91}, "Al-rich": {"r²SCAN": 2.93, "PBEsol": 2.81, "RPBE": 2.27, "optB86b-vdW": 2.57}}, "binding energy of the lowest pair, eV": {"r²SCAN": 0.09, "PBEsol": 0.08, "RPBE": 0.09, "optB86b-vdW": 0.08}, "activation energy at a fixed concentration of vacancies, eV": {"r²SCAN": 1.03, "PBEsol": 0.89, "RPBE": 0.78, "optB86b-vdW": 0.83}, "r²SCAN binding energy of a pair 5.21 Å apart, partly with the quicker settings, eV": 0.0, "the path's highest hop that moves the guest": {"in which": "the guest moves 2.99 Å", "its top over the lowest pair, eV": {"r²SCAN": 0.88, "PBEsol": 0.76, "RPBE": 0.62, "optB86b-vdW": 0.66}}, "directions": "That barrier is for travel in all three dimensions.", "agreement": "r²SCAN, PBEsol, RPBE and optB86b-vdW put the migration barrier from 0.87 to 1.12 eV, a spread of 22% of r²SCAN's value."}, "rates": {"about": "Each is log₁₀ of a rate in s⁻¹, as ν exp(−E/kT) with that functional's energy. ν is 4.9 THz, the frequency in a sine-shaped well of the limiting hop's r²SCAN height, length and mass. That leaves out the entropy and the number of equivalent hops, which can add two or more decades, and an error of 0.1 eV is 0.75 decades at 400 °C.", "one pair's passages over the highest saddle": {"100 °C": {"r²SCAN": -2.4, "PBEsol": -0.4, "RPBE": 0.9, "optB86b-vdW": 0.4}, "400 °C": {"r²SCAN": 4.3, "PBEsol": 5.5, "RPBE": 6.2, "optB86b-vdW": 5.9}, "800 °C": {"r²SCAN": 7.4, "PBEsol": 8.2, "RPBE": 8.6, "optB86b-vdW": 8.4}}}, "the lowest form, in r²SCAN": {"form": "The guest is on a site of Al, 0.01 Å from its centre. Empty site: Al (3.0 Å from the guest).", "guest's nearest atoms' distances, Å": {"Au": [2.62, 2.62, 2.64, 2.64], "Al": [3.0, 3.0, 3.0, 3.0, 3.01]}, "guest's Bader charge, e": 0.45, "guest's Bader volume, Å³": 16.9, "guest's moment, μB": 0.0, "relaxation volume, Å³": -2.2, "atoms around the guest (x y z from it, Å)": "Au -1.52 -1.50 1.52; Au 1.52 -1.50 -1.52; Au -1.52 1.53 -1.52; Au 1.52 1.53 1.52; Al 3.00 0.00 0.01; Al 0.01 0.00 3.00; Al -0.01 0.00 -3.00; Al -3.00 0.00 -0.01; Al 0.00 3.01 0.00"}, "the highest saddle, in r²SCAN": {"on a hop in which": "an atom of Al moves 3.01 Å", "that atom's nearest atoms' distances, Å": {"Au": [2.44, 2.44], "Al": [2.96, 2.96, 2.97, 2.97]}, "guest's nearest atoms' distances, Å": {"Au": [2.6, 2.62, 2.65, 2.66], "Al": [2.98, 3.0, 3.01, 3.03, 3.05]}, "guest's Bader charge, e": 0.48, "guest's Bader volume, Å³": 16.8, "guest's moment, μB": 0.0, "relaxation volume, Å³": 1.5, "atoms around the guest (x y z from it, Å)": "Au -1.34 -1.53 1.62; Au -1.48 1.52 -1.54; Au 1.54 -1.53 -1.52; Au 1.55 1.53 1.52; Al 0.02 2.98 0.01; Al 3.00 -0.01 0.00; Al 0.02 -0.02 -3.01; Al 0.02 -3.03 0.01; Al 0.09 0.03 3.05"}, "path": {"about": "Energies here are r²SCAN's with the quicker settings, over form A, which is the lowest with the final ones. These hops can be repeated without end, and each round advances the guest by 2.13 Å along [0 1 1] on average.", "forms": {"A": {"energy, eV": 0.0, "form": "The guest is on a site of Al, 0.01 Å from its centre. Empty site: Al (3.0 Å from the guest)."}, "B": {"energy, eV": 0.08, "form": "The guest is on a site of Al, 0.02 Å from its centre. Empty site: Al (4.2 Å from the guest)."}}, "hops": [{"from": "A", "to": "B", "in which": "an atom of Al moves 3.01 Å", "top, eV": 1.22}, {"from": "B", "to": "A", "in which": "an atom of Al moves 3.01 Å", "top, eV": 1.22}, {"from": "A", "to": "A", "in which": "the guest moves 2.99 Å", "top, eV": 0.99}]}, "run_times": ["r²SCAN relaxation of the perfect supercell, in our DFT code (96 atoms): 43 s on 16 vCPUs (AMD EPYC).", "r²SCAN single points at the full cutoff, on the fine mesh with a search for lower electronic states, and on the coarse mesh, in our DFT code, 8 runs (95 to 96 atoms): 24 to 27 s each on one H100.", "single points in PBEsol, RPBE, optB86b-vdW, in our DFT code, 4 runs (95 to 96 atoms): 10 to 22 s each on one H100.", "relaxations of a reference crystal or molecule in each functional, in our DFT code, 8 runs (1 to 8 atoms): 5 to 183 s each on 8 vCPUs (AMD EPYC, Intel Xeon).", "a search for forms and paths with the learned potential PET-MAD-S 1.6, which only proposes structures (95 atoms): 318 s on 8 vCPUs (AMD EPYC).", "a stretch of the search for the lowest path, which is many r²SCAN relaxations and elastic bands, in our DFT code (95 atoms): 84 s on one H100.", "a search for single sites' forms with the learned potential PET-MAD-S 1.6, which only proposes structures, 2 runs (95 to 96 atoms): 53 to 202 s each on 4 vCPUs (AMD EPYC, Intel Xeon).", "r²SCAN relaxations of one site, in our DFT code, 2 runs (95 to 96 atoms): 38 to 123 s each on 8 vCPUs (AMD EPYC, AMD EPYC 9755)."]}